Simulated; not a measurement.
{"formula": "C14H12MnNO3", "space_group": "P-1", "property": "band gap under pressure", "method": {"name": "r²SCAN+rVV10, from cells of slightly less and more volume with the shape and atoms relaxed, at 0 K", "program": "dft", "known_error": "In our tests of r²SCAN on nine mostly stiff crystals without moments, the gap's dE/d ln V was on average 1.0 eV from the measured one and its dE/dP 7 meV per GPa, though a soft crystal's error per GPa can be many times that."}, "notes": ["Its molecules, chains or layers are only weakly bound to one another, so the modulus, and any slope per GPa, is rough.", "The remaining notes are on the crystal's structure and ground state.", "In a crystal of molecules, the gap in r²SCAN+rVV10 was typically 35 to 45% narrower than by G₀W₀ in our tests."], "caution": "Some of these results are doubtful; see the notes after them.", "structure": {"cell": {"a": 6.826, "b": 7.001, "c": 13.076, "alpha": 80.15, "beta": 81.41, "gamma": 89.2}, "sites": [["N", "2i", 0.2221, 0.2237, 0.1569], ["H", "2i", 0.0156, 0.059, 0.3618], ["H", "2i", 0.0653, 0.6085, 0.143], ["H", "2i", 0.096, 0.9595, 0.1391], ["H", "2i", 0.1331, 0.3281, 0.0088], ["H", "2i", 0.1621, 0.1607, 0.7113], ["H", "2i", 0.214, 0.7918, 0.4603], ["H", "2i", 0.2286, 0.9462, 0.2477], ["H", "2i", 0.3069, 0.4766, 0.0487], ["H", "2i", 0.3233, 0.1816, 0.5279], ["H", "2i", 0.3478, 0.491, 0.4043], ["H", "2i", 0.3584, 0.9726, 0.1191], ["H", "2i", 0.3837, 0.256, 0.0075], ["Mn", "2i", 0.2403, 0.6775, 0.7547], ["C", "2i", 0.0023, 0.7917, 0.6727], ["C", "2i", 0.0233, 0.4996, 0.2116], ["C", "2i", 0.0931, 0.3039, 0.2268], ["C", "2i", 0.0837, 0.4658, 0.6901], ["C", "2i", 0.0999, 0.6467, 0.6182], ["C", "2i", 0.1694, 0.2969, 0.6569], ["C", "2i", 0.1998, 0.6554, 0.5144], ["C", "2i", 0.2253, 0.014, 0.1667], ["C", "2i", 0.2626, 0.3273, 0.0498], ["C", "2i", 0.2441, 0.7852, 0.8668], ["C", "2i", 0.2591, 0.3095, 0.5551], ["C", "2i", 0.2738, 0.4878, 0.484], ["C", "2i", 0.4134, 0.4987, 0.7933], ["C", "2i", 0.4283, 0.8377, 0.6809], ["O", "2i", 0.2498, 0.8553, 0.9406], ["O", "2i", 0.4492, 0.0573, 0.3674], ["O", "2i", 0.4744, 0.6211, 0.1849]], "relaxed_in": "r²SCAN+rVV10", "starting_structure": "a measured one from the Crystallography Open Database"}, "values": {"gap_slope_with_pressure_meV_per_GPa": 5.9, "gap_slope_with_log_volume_eV": -0.07, "least_direct_gap_slope_with_log_volume_eV": 0.18, "hydrostatic_bulk_modulus_GPa": 11.9}, "ground_state": {"method": "r²SCAN+rVV10", "program": "dft", "energy_above_hull_meV_per_atom": 242, "band_gap_eV": 2.95, "magnetic_order": "none"}, "notes_on_the_results": {"notes": ["With 2% less and more volume (steps of 0.02 in ln V), and the shape and atoms relaxed, the pressure changes by +0.26 and −0.21 GPa, which is a bulk modulus of 11.9 GPa. Each 1% of volume changes a by 0.28%, b by 0.33% and c by 0.40%, and the angles too.", "The r²SCAN+rVV10 gap changes by +2 meV when squeezed and by −1 meV when stretched, so dE/d ln V is −0.07 eV and dE/dP is 5.9 meV per GPa.", "The least direct gap changes by −4 meV when squeezed and by +3 meV when stretched, so its dE/d ln V is 0.18 eV and its dE/dP is −15.3 meV per GPa.", "A slope of under 1 eV in the volume is within the method's error, so even its sign is unsure.", "The remaining notes are on the crystal's structure and ground state.", "Its volume ends 5% smaller than in the measured structure from which it began. The calculation leaves out thermal and zero-point expansion."]}, "run_times": {"this_property": ["r²SCAN+rVV10 relaxation in a fixed cell, 11 runs (62 atoms, 80 k-points): from 56 s (1 step) to 4.4 min (10 steps) on 16 vCPUs (Intel Xeon), summing to 29 min.", "r²SCAN+rVV10 single point with band energies, 3 runs (62 atoms, 18 k-points, bands at 52 k-points): 20 to 31 s each on 16 vCPUs, summing to 77 s.", "Together these used 8.1 vCPU-hours."]}}